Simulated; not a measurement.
{"formula": "Sr3Pb(CO3)4", "space_group": "R32", "property": "band gap", "method": {"name": "HSE06, without phonons or spin–orbit coupling, but for the values that name the coupling", "program": "dft", "known_error": "In our tests on 56 compounds of Tl, Pb or Bi, HSE06 without spin–orbit coupling missed the measured gap by 0.5 eV on average, and was usually too wide."}, "notes": ["The change that spin–orbit coupling makes to the gap is from HSE06 made self-consistent with it.", "In our tests on 16 gaps under 4 eV, HSE06 with the coupling was 0.2 eV narrower than measured on average, and it can be 1 eV narrower in an ionic crystal.", "Coordinates of k are in the reciprocal axes of the conventional cell."], "values": {"band_gap_eV": 5.65, "gap_type": "indirect", "valence_top_at": "zone-boundary point k = (0, 1, 0.5)", "conduction_bottom_at": "zone-boundary point k = (0.5, 0, 0.5)", "least_direct_gap_eV": 5.77, "least_direct_gap_at": "zone-boundary point k = (0.5, 0.5, 0)", "band_gap_with_spin_orbit_eV": 4.73, "gap_type_with_spin_orbit": "direct, or nearly so", "least_direct_gap_with_spin_orbit_eV": 4.73}, "structure": {"cell": {"a": 10.486, "c": 9.296}, "sites": [["Sr", "9d", 0.5193, 0, 0], ["Pb", "3a", 0, 0, 0], ["C", "3b", 0, 0, 0.5], ["C", "9e", 0.4793, 0, 0.5], ["O", "9e", 0.6013, 0, 0.5], ["O", "9e", 0.8774, 0, 0.5], ["O", "18f", 0.0225, 0.2105, 0.8336]], "relaxed_in": "r²SCAN", "starting_structure": "a calculated one from the Alexandria database"}, "ground_state": {"method": "r²SCAN", "program": "dft", "energy_above_hull_meV_per_atom": 59, "band_gap_eV": 4.67, "band_gap_with_spin_orbit_eV": 3.77, "magnetic_order": "none"}, "run_times": {"this_property": ["HSE06 single point with band energies, 2 runs (20 atoms, 3×3×3 k-mesh): 42 s (bands at 5 k-points) and 44 s (bands at 4 k-points) on 16 vCPUs (Intel Xeon).", "HSE06+SOC single point with band energies (20 atoms, 3×3×3 k-mesh, bands at 4 k-points): 1.9 min on 32 vCPUs (AMD EPYC).", "Together these used 82 vCPU-minutes."]}}